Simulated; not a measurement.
{"formula": "Pr3Si2O7Cl3", "space_group": "P2_1", "property": "second-order optical susceptibility", "method": {"name": "r²SCAN perturbation theory to third order, for the electrons at low frequency with the ions held", "program": "Our DFT code for the response for the crystal's structure, with our own scripts for the figures over directions", "known_error": "In our tests on 17 crystals with gaps over 1.5 eV in r²SCAN, a main entry was typically 15% from the one measured with infrared light and at worst 3 times it, in NaNO₂, and small entries were far rougher."}, "notes": ["The response has local fields but no excitons, and keeps r²SCAN's own gap, which is about 5.5 eV on its k-mesh, though a mesh can miss the band edges.", "d is half of χ⁽²⁾, in Voigt's notation with x along a, y along b and z normal to both. Symmetry, and Kleinman's at low frequency, gives the entries that aren't listed, and all change sign in the inverted crystal.", "A powder's d is Kurtz and Perry's root mean square over orientations, which ignores phase matching. The largest d is a size, without its sign.", "Miller's ratio is the powder's d over the cube of the mean linear susceptibility.", "The tests that give the known error had no compound of Pr.", "The remaining notes are on the crystal's structure and ground state.", "Pr is calculated as trivalent, with its 4f electrons held in the core, so their moment and levels are left out. Its PAW file is pslibrary's, regenerated with an added f projector that was set by agreement with VASP.", "Pr's filled 4f level can really lie above the anions' bands, and narrow the gap greatly.", "The gap in r²SCAN is usually too narrow, unless a real 4f level lies inside it."], "values": {"powder_d_pm_per_V": 1.18, "largest_d_with_pump_and_harmonic_polarised_alike_pm_per_V": 2.05, "light_polarised_for_that_d": "at θ = 73° from z and φ = 43° from x", "d_pm_per_V": {"d16": -1.25, "d22": -1.05, "d14": -0.75, "d23": 0.25}, "refractive_indices_for_light_polarised": {"along b": 1.883, "at θ = 4° from z and φ = 0° from x": 1.898, "at θ = 86° from z and φ = 180° from x": 1.918}, "miller_ratio_pm_per_V": 0.066}, "structure": {"cell": {"a": 5.329, "b": 12.132, "c": 7.968, "beta": 110.73}, "sites": [["Pr", "2a", 0.1115, 0, 0.0802], ["Pr", "2a", 0.1755, 0.4775, 0.4697], ["Pr", "2a", 0.3562, 0.7539, 0.7977], ["Si", "2a", 0.2208, 0.1629, 0.4351], ["Si", "2a", 0.4303, 0.0507, 0.8166], ["O", "2a", 0.0445, 0.5943, 0.6925], ["O", "2a", 0.129, 0.289, 0.4026], ["O", "2a", 0.2238, 0.9479, 0.8035], ["O", "2a", 0.2559, 0.1224, 0.638], ["O", "2a", 0.2834, 0.5132, 0.1929], ["O", "2a", 0.4429, 0.112, -0.002], ["O", "2a", 0.47, 0.1253, 0.3759], ["Cl", "2a", 0.0152, 0.755, 0.0048], ["Cl", "2a", 0.2871, 0.8781, 0.4425], ["Cl", "2a", 0.3754, 0.3817, 0.8332]], "relaxed_in": "r²SCAN", "starting_structure": "a measured one from the Crystallography Open Database"}, "ground_state": {"method": "r²SCAN", "program": "our DFT code", "energy_above_hull_meV_per_atom": 1, "magnetic_order_without_4f_moments": "none"}, "notes_on_the_results": {"notes": ["The structure was relaxed with older ones, and in this build has forces of up to 0.18 eV/Å. That build's file for Pr also holds the 4f electrons in the core. It would give a slightly different structure, which could change the smaller entries, but all the values are for the printed structure."]}, "run_times": {"this_property": ["Our DFT code, r²SCAN DFPT Raman tensors and χ⁽²⁾ with their ground state (30 atoms, 12 k-points, further k-points of its own for the field's response): 4.6 min on 16 vCPUs (Intel Xeon)."]}}